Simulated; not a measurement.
{"property": "how strain changes a point defect's energies", "host": "bcc W", "formula": "W", "defect": "Rh on a site of W", "symbol": "Rh_W", "method": "Plane-wave PAW DFT, in a supercell of 128 sites with 6×6×6 k-points, Methfessel–Paxton smearing of 0.2 eV and the defect's own symmetry, at 0 K and without vibrations, dispersion or spin–orbit coupling. It started on that site and was rattled and relaxed, and no other site was searched. PBEsol relaxed the atoms to 0.005 eV/Å without strain, and to 0.01 at each strain of the series. r²SCAN and RPBE each moved the atoms again, without strain. Each method has its own lattice and elastic constants, and its cutoff's middle is 390 eV in PBEsol, 450 eV in r²SCAN and 390 eV in RPBE. Each relaxed cell was searched for lower electronic states of that symmetry. A strained one starts from the unstrained structure and magnetic order, so another form may come lower under strain. Dipoles come from the stress less the perfect supercell's, averaged over the defect's own symmetry.", "known_error": "On about 4×4×4 k-points the main method (PBEsol, or RPBE in Fe, Co and Ni) missed 63 measured volumes of solutes and vacancies in elemental metals by just over 25% of their mean size on average, with every clear sign right, which narrowly fails a mark that was set beforehand. It was worst in iron and for both vacancies that were checked, whose contractions came out about twice the measured ones. No compound was checked. The series' departures from straight lines depend on the k-mesh, and are unsure.", "definitions": "Strain and stress are positive in tension. The conventional cell's a lies along x and its b in the plane of x and y, and tensors are listed as xx, yy, zz, yz, xz and xy. The elastic dipole is minus the formation energy's slope in the strain, with the atoms' chemical potentials fixed. The relaxation volume is that energy's slope in the pressure, where 1 Å³ is 6.24 meV/GPa. It's the crystal's change of volume at a fixed number of sites. An atom's listed neighbours are only its nearest, and may leave out bonds that are over about a tenth longer. Under biaxial strain the crystal is a film on the named plane with a free face, and under uniaxial stress a bar along the named direction with free sides, both by linear elasticity.", "notes": ["In PBEsol the program doubted the state or energy of the defect (unfinished_magnetic_search)."], "host_crystal": {"space_group": "Im-3m", "a_b_c_Å": {"PBEsol": [3.154, 3.154, 3.154], "r²SCAN": [3.169, 3.169, 3.169], "RPBE": [3.197, 3.197, 3.197]}, "volume_per_atom_Å3": {"PBEsol": 15.69, "r²SCAN": 15.91, "RPBE": 16.34}, "bulk_modulus_GPa": {"PBEsol": 322, "r²SCAN": 319, "RPBE": 293}, "elastic_constants_in_PBEsol_GPa": {"C11": 549, "C12": 209, "C44": 149}}, "structure_in_PBEsol": {"point_group_within_0.04_Å": "m-3m", "in_words": "One Rh has 8 W at 2.76 Å, and lies on a site of W, which in the perfect crystal has 8 neighbours at a mean 2.73 Å.", "nearest_atoms_Å": ["Rh 0.00 0.00 0.00", "W 1.59 1.59 -1.59", "W -1.59 -1.59 1.59", "W -1.59 -1.59 -1.59", "W -1.59 1.59 -1.59", "W 1.59 1.59 1.59", "W 1.59 -1.59 -1.59", "W 1.59 -1.59 1.59", "W -1.59 1.59 1.59"]}, "Bader_charges_and_volumes_in_PBEsol": "Rh -0.79 e and 16.2 Å³", "elastic_dipole_eV": {"PBEsol": [-3.2, -3.2, -3.2, 0.0, 0.0, 0.0], "r²SCAN": [-3.2, -3.2, -3.2, 0.0, 0.0, 0.0], "RPBE": [-2.5, -2.5, -2.5, 0.0, 0.0, 0.0]}, "relaxation_volume_Å3": {"PBEsol": -1.6, "r²SCAN": -1.6, "RPBE": -1.4}, "slopes_of_the_formation_energy": {"meV_per_%_of_biaxial_strain": {"(1 1 0)": {"PBEsol": 38, "r²SCAN": 38, "RPBE": 30}}, "meV_per_%_of_strain_under_uniaxial_stress": {"[1 0 0]": {"PBEsol": 14, "r²SCAN": 15, "RPBE": 11}}}, "agreement_of_the_methods": "Each of the defect's volumes and slopes has 3 methods. Of the 3 that aren't close to zero, they agree on every sign, and their range is a median 22% of the largest size.", "series_in_PBEsol": {"hydrostatic_pressure": {"volume_change_%": [-1.5, 0.0, 1.5], "pressure_GPa": [5.0, 0.0, -4.67], "defect": {"change_in_formation_energy_meV": [-51, 0, 46], "mean_distance_from_Rh_to_its_8_nearest_W_Å": [2.743, 2.757, 2.771]}}, "biaxial_strain_on_(1 1 0)": {"strain_%": [-2.0, -1.0, 0.0, 1.0, 2.0], "stress_GPa": [-12.59, -5.97, 0.0, 5.35, 10.14], "volume_change_per_unit_strain": 1.17, "defect": {"change_in_formation_energy_meV": [-106, -46, 0, 30, 48], "mean_distance_from_Rh_to_its_8_nearest_W_Å": [2.734, 2.746, 2.757, 2.768, 2.78]}}, "uniaxial_stress_along_[1 0 0]": {"strain_%": [-1.0, 0.0, 1.0], "stress_GPa": [-4.45, 0.0, 4.21], "volume_change_per_unit_strain": 0.45, "defect": {"change_in_formation_energy_meV": [-24, 0, 5], "mean_distance_from_Rh_to_its_8_nearest_W_Å": [2.753, 2.757, 2.761]}}}, "run_times": ["PBEsol relaxation, in the DFT code (128 atoms): 88 s on 32 vCPUs (AMD EPYC 9755).", "PBEsol relaxation and search for lower states of the perfect supercell, in the DFT code (128 atoms): 66 s on 32 vCPUs (AMD EPYC).", "PBEsol relaxation and search for lower states, in the DFT code (128 atoms): 704 s on 32 vCPUs (AMD EPYC 9755).", "PBEsol relaxations and searches for lower states under strain of the perfect supercell, in the DFT code, 3 runs (128 atoms): 230 to 774 s each on 32 vCPUs (AMD EPYC).", "PBEsol relaxations and searches for lower states under strain, in the DFT code, 3 runs (128 atoms): 1,724 to 2,468 s each on 32 vCPUs (AMD EPYC 9755, Intel Xeon).", "r²SCAN relaxation and search for lower states of the perfect supercell, in the DFT code (128 atoms): 96 s on 32 vCPUs (AMD EPYC).", "r²SCAN relaxation and search for lower states, in the DFT code (128 atoms): 1,090 s on 32 vCPUs (Intel Xeon).", "RPBE relaxation and search for lower states of the perfect supercell, in the DFT code (128 atoms): 68 s on 32 vCPUs (AMD EPYC).", "RPBE relaxation and search for lower states, in the DFT code (128 atoms): 437 s on 32 vCPUs (AMD EPYC)."]}